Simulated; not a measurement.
{"formula": "Cs6AuH3Br2", "space_group": "C2/m", "property": "orbital make-up of the electronic states", "method": {"name": "r²SCAN+rVV10, with Löwdin's projections of the states", "program": "our DFT code", "known_error": "In our tests on 61 crystals, our DFT code and VASP agreed within 0.05 eV on a centre and 1 point on a share nine times in ten, but another choice of orbitals often changes a share by 10 to 60% of itself, and typically moves a centre by 0.1 eV, or by 0.3 for an early metal's d and 0.7 for a metal's p."}, "notes": ["Our DFT code projects the states on free atoms' orbitals, made orthogonal by Löwdin's method, and our own script averages over energy, so counts and shares are approximate.", "A shell's centre is the mean energy of the middle 80% of its filled states, over all its element's atoms, and its marks are the means around their 10% and 90% points. Its count includes its share of the bonds, so a formally empty shell has one too.", "Energies are from the valence-band top, and states are counted down to −12 eV, or −17 for Cs 5p and Br 4p. A shell may have gaps between its marks, so its centre is a mean and needn't be a level. Weight in a distant band can pull a mark far out, and the centre too.", "The shares of the highest filled and the lowest empty state are means over any states that are degenerate with them. Those within 0.3 eV can differ, since a flatter band nearby can outweigh that state.", "The empty d shell of Cs isn't projected on, so the other atoms' shares take in part of that weight.", "These states are calculated without spin–orbit coupling, which would split Au 5d, Br 4p and Cs 5p.", "The remaining notes are on the crystal's structure and ground state.", "In our tests on compounds of Rh, Ir, Pd, Pt or Au with oxygen or a halogen, the gap in r²SCAN+rVV10 was typically 30 to 50% narrower than HSE06's, which may itself be too wide."], "caution": "Some of these results are doubtful; see the notes after them.", "values": {"filled_shells": {"Cs 5p": {"electrons_per_atom": 6.0, "centre_eV": -8.07, "lower_mark_eV": -8.4, "upper_mark_eV": -7.9}, "Au 5d": {"electrons_per_atom": 10.0, "centre_eV": -1.81, "lower_mark_eV": -1.9, "upper_mark_eV": -1.7}, "H 1s": {"electrons_per_atom": 1.6, "centre_eV": -0.19, "lower_mark_eV": -0.6, "upper_mark_eV": -0.1}, "Br 4p": {"electrons_per_atom": 5.8, "centre_eV": -2.08, "lower_mark_eV": -2.2, "upper_mark_eV": -1.9}}, "shares_within_0.3_eV_of_the_valence_band_top_percent": {"H 1s": 77, "Br 4p": 1, "the rest": 21}, "shares_within_0.3_eV_of_the_conduction_band_bottom_percent": {"H 1s": 2, "Br 4p": 1, "the rest": 97}, "shares_of_the_highest_filled_state_percent": {"H 1s": 68, "Br 4p": 1, "the rest": 30}, "shares_of_the_lowest_empty_state_percent": {"Br 4p": 1, "H 1s": 1, "the rest": 98}}, "structure": {"cell": {"a": 20.899, "b": 4.741, "c": 9.623, "beta": 104.08}, "sites": [["Cs", "4i", 0.1586, 0, 0.6043], ["Cs", "4i", 0.1743, 0, 0.0625], ["Cs", "4i", 0.4918, 0, 0.2696], ["Au", "2a", 0, 0, 0], ["H", "2c", 0, 0, 0.5], ["H", "4i", 0.3328, 0, 0.1665], ["Br", "4i", 0.3336, 0, 0.6669]], "relaxed_in": "r²SCAN+rVV10", "starting_structure": "a calculated one from the Alexandria database"}, "ground_state": {"method": "r²SCAN+rVV10", "program": "our DFT code", "energy_above_hull_meV_per_atom": 50, "magnetic_order": "none"}, "notes_on_the_results": {"notes": ["The highest energy at which Cs 5p holds most of the states is −7.81 eV, and the next band begins 5.50 eV above that.", "The rest of the states lies in shells that aren't named, such as most elements' outer s, or in no orbital, as between the atoms. At the conduction-band bottom it is so large that the named shells are a poor description. Most metals' empty p shells aren't projected on, so their neighbours' counts and shares take in part of that weight."]}, "run_times": {"this_property": ["Our DFT code, r²SCAN+rVV10 single point with density of states (12 atoms, 108 k-points, 864-point k-mesh for the density of states): 88 s on 16 vCPUs (Intel Xeon)."]}}